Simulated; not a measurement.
{"formula": "C8H8O2Se", "space_group": "P-1", "property": "electric field gradients and quadrupole couplings", "method": {"name": "r²SCAN+rVV10", "program": "dft", "known_error": "In our tests on 74 crystals, 83 quadrupole couplings of various elements lay typically 10% from the measured ones, and within 25% four times in five, though small ones can be far off."}, "notes": ["The gradients are for atoms at rest. Vzz is the tensor's principal value of largest size. A coupling is the size of eQVzz/h, for the isotope's tabulated quadrupole moment Q (Stone, IAEA, INDC(NDS)-0833, 2021). A site's number counts its element's sites in the structure's order.", "Our tests had no ²H. Where water or a CH₃, NH₃ or NH₄ group turns, a measured coupling is an average, and can be far smaller.", "The remaining notes are on the crystal's structure and ground state.", "In a crystal of molecules, the gap in r²SCAN+rVV10 was typically 35 to 45% narrower than by G₀W₀ in our tests."], "caution": "Some of these results are doubtful; see the notes after them.", "structure": {"cell": {"a": 7.677, "b": 7.969, "c": 12.62, "alpha": 75.32, "beta": 77.32, "gamma": 89.47}, "sites": [["C", "2i", 0.01, 0.3018, 0.448], ["C", "2i", 0.0291, 0.4122, 0.3405], ["C", "2i", 0.1171, 0.8946, 0.3852], ["C", "2i", 0.1319, 0.5639, 0.7106], ["C", "2i", 0.1242, 0.8852, 0.1088], ["C", "2i", 0.1458, 0.7893, 0.4841], ["C", "2i", 0.2023, 0.4791, 0.2956], ["C", "2i", 0.1996, 0.2047, 0.1066], ["C", "2i", 0.2056, 0.0484, 0.06], ["C", "2i", 0.222, 0.3719, 0.0108], ["C", "2i", 0.2644, 0.722, 0.6574], ["C", "2i", 0.2993, 0.0655, 0.9496], ["C", "2i", 0.3129, 0.7651, 0.5284], ["C", "2i", 0.3874, 0.2155, 0.8745], ["C", "2i", 0.3886, 0.3759, 0.9165], ["C", "2i", 0.457, 0.1908, 0.7693], ["H", "2i", 0.0379, 0.8472, 0.1928], ["H", "2i", 0.0736, 0.2018, 0.1678], ["H", "2i", 0.0907, 0.5454, 0.8017], ["H", "2i", 0.1034, 0.3817, 0.9754], ["H", "2i", 0.1979, 0.4458, 0.6975], ["H", "2i", 0.2205, 0.9796, 0.3216], ["H", "2i", 0.2048, 0.8355, 0.6819], ["H", "2i", 0.246, 0.5665, 0.2119], ["H", "2i", 0.2281, 0.4843, 0.0446], ["H", "2i", 0.3071, 0.2027, 0.1516], ["H", "2i", 0.3864, 0.6988, 0.6887], ["H", "2i", 0.386, 0.6581, 0.5018], ["H", "2i", 0.3951, 0.4926, 0.8477], ["H", "2i", 0.4016, 0.8818, 0.4935], ["H", "2i", 0.5086, 0.382, 0.9495], ["H", "2i", 0.4735, 0.7069, 0.3022], ["O", "2i", 0.042, 0.1045, 0.6355], ["O", "2i", 0.1476, 0.7677, 0.0524], ["O", "2i", 0.3237, 0.4366, 0.3539], ["O", "2i", 0.4392, 0.0384, 0.7516], ["Se", "2i", 0.2128, 0.2656, 0.5045], ["Se", "2i", 0.2964, 0.8731, 0.8942]], "relaxed_in": "r²SCAN+rVV10", "starting_structure": "a measured one from the Crystallography Open Database"}, "values": {"sites": {"C1": {"Vzz_1e21_V_per_m2": -3.07, "asymmetry": 0.81}, "C2": {"Vzz_1e21_V_per_m2": 1.1, "asymmetry": 0.5}, "C3": {"Vzz_1e21_V_per_m2": -3.39, "asymmetry": 0.61}, "C4": {"Vzz_1e21_V_per_m2": 0.89, "asymmetry": 0.56}, "C5": {"Vzz_1e21_V_per_m2": -3.51, "asymmetry": 0.65}, "C6": {"Vzz_1e21_V_per_m2": 1.15, "asymmetry": 0.46}, "C7": {"Vzz_1e21_V_per_m2": -3.35, "asymmetry": 0.63}, "C8": {"Vzz_1e21_V_per_m2": 0.84, "asymmetry": 0.73}, "C9": {"Vzz_1e21_V_per_m2": 1.09, "asymmetry": 0.54}, "C10": {"Vzz_1e21_V_per_m2": -0.95, "asymmetry": 0.84}, "C11": {"Vzz_1e21_V_per_m2": -0.99, "asymmetry": 0.83}, "C12": {"Vzz_1e21_V_per_m2": -3.07, "asymmetry": 0.78}, "C13": {"Vzz_1e21_V_per_m2": 0.82, "asymmetry": 0.72}, "C14": {"Vzz_1e21_V_per_m2": 1.06, "asymmetry": 0.51}, "C15": {"Vzz_1e21_V_per_m2": 0.85, "asymmetry": 0.67}, "C16": {"Vzz_1e21_V_per_m2": -3.42, "asymmetry": 0.64}, "H1": {"Vzz_1e21_V_per_m2": 2.67, "asymmetry": 0.06, "isotope": "2H", "quadrupole_coupling_size_MHz": 0.184, "highest_NQR_line_MHz": 0.141}, "H2": {"Vzz_1e21_V_per_m2": 2.75, "asymmetry": 0.03, "isotope": "2H", "quadrupole_coupling_size_MHz": 0.19, "highest_NQR_line_MHz": 0.144}, "H3": {"Vzz_1e21_V_per_m2": 2.75, "asymmetry": 0.03, "isotope": "2H", "quadrupole_coupling_size_MHz": 0.19, "highest_NQR_line_MHz": 0.144}, "H4": {"Vzz_1e21_V_per_m2": 2.69, "asymmetry": 0.03, "isotope": "2H", "quadrupole_coupling_size_MHz": 0.186, "highest_NQR_line_MHz": 0.141}, "H5": {"Vzz_1e21_V_per_m2": 2.7, "asymmetry": 0.02, "isotope": "2H", "quadrupole_coupling_size_MHz": 0.187, "highest_NQR_line_MHz": 0.141}, "H6": {"Vzz_1e21_V_per_m2": 2.72, "asymmetry": 0.06, "isotope": "2H", "quadrupole_coupling_size_MHz": 0.188, "highest_NQR_line_MHz": 0.144}, "H7": {"Vzz_1e21_V_per_m2": 2.68, "asymmetry": 0.03, "isotope": "2H", "quadrupole_coupling_size_MHz": 0.185, "highest_NQR_line_MHz": 0.14}, "H8": {"Vzz_1e21_V_per_m2": 2.71, "asymmetry": 0.06, "isotope": "2H", "quadrupole_coupling_size_MHz": 0.187, "highest_NQR_line_MHz": 0.144}, "H9": {"Vzz_1e21_V_per_m2": 2.76, "asymmetry": 0.03, "isotope": "2H", "quadrupole_coupling_size_MHz": 0.191, "highest_NQR_line_MHz": 0.144}, "H10": {"Vzz_1e21_V_per_m2": 2.69, "asymmetry": 0.02, "isotope": "2H", "quadrupole_coupling_size_MHz": 0.186, "highest_NQR_line_MHz": 0.14}, "H11": {"Vzz_1e21_V_per_m2": 2.75, "asymmetry": 0.03, "isotope": "2H", "quadrupole_coupling_size_MHz": 0.19, "highest_NQR_line_MHz": 0.144}, "H12": {"Vzz_1e21_V_per_m2": 2.68, "asymmetry": 0.01, "isotope": "2H", "quadrupole_coupling_size_MHz": 0.186, "highest_NQR_line_MHz": 0.14}, "H13": {"Vzz_1e21_V_per_m2": 2.76, "asymmetry": 0.02, "isotope": "2H", "quadrupole_coupling_size_MHz": 0.191, "highest_NQR_line_MHz": 0.144}, "H14": {"Vzz_1e21_V_per_m2": 2.75, "asymmetry": 0.02, "isotope": "2H", "quadrupole_coupling_size_MHz": 0.19, "highest_NQR_line_MHz": 0.144}, "H15": {"Vzz_1e21_V_per_m2": 2.7, "asymmetry": 0.02, "isotope": "2H", "quadrupole_coupling_size_MHz": 0.187, "highest_NQR_line_MHz": 0.141}, "H16": {"Vzz_1e21_V_per_m2": 2.68, "asymmetry": 0.06, "isotope": "2H", "quadrupole_coupling_size_MHz": 0.185, "highest_NQR_line_MHz": 0.142}, "O1": {"Vzz_1e21_V_per_m2": 10.1, "asymmetry": 0.26, "Vzz_axis": "at 19° to its shortest bond (to C)", "isotope": "17O", "quadrupole_coupling_size_MHz": 6.23, "highest_NQR_line_MHz": 1.84}, "O2": {"Vzz_1e21_V_per_m2": 9.83, "asymmetry": 0.36, "Vzz_axis": "at 18° to its shortest bond (to C)", "isotope": "17O", "quadrupole_coupling_size_MHz": 6.09, "highest_NQR_line_MHz": 1.78}, "O3": {"Vzz_1e21_V_per_m2": 9.91, "asymmetry": 0.34, "Vzz_axis": "at 18° to its shortest bond (to C)", "isotope": "17O", "quadrupole_coupling_size_MHz": 6.13, "highest_NQR_line_MHz": 1.8}, "O4": {"Vzz_1e21_V_per_m2": 9.91, "asymmetry": 0.3, "Vzz_axis": "at 19° to its shortest bond (to C)", "isotope": "17O", "quadrupole_coupling_size_MHz": 6.13, "highest_NQR_line_MHz": 1.81}, "Se1": {"Vzz_1e21_V_per_m2": 70.1, "asymmetry": 0.67}, "Se2": {"Vzz_1e21_V_per_m2": 69.7, "asymmetry": 0.68}}}, "ground_state": {"method": "r²SCAN+rVV10", "program": "dft", "energy_above_hull_meV_per_atom": 226, "magnetic_order": "none"}, "notes_on_the_results": {"notes": ["By Löwdin's projections, O1's p orbital along the axis of Vzz holds 1.40 electrons, and the two across it 1.67 each on average; O3's p orbital along the axis of Vzz holds 1.40 electrons, and the two across it 1.67 each on average; O4's p orbital along the axis of Vzz holds 1.40 electrons, and the two across it 1.67 each on average. These counts move charge from anions to cations, so they compare only between sites with like neighbours, and to about 0.03 electron. In our tests such counts followed large changes of a gradient, but not always those of about 10%.", "Where the asymmetry is near 1, Vzz's sign and axis say little.", "The remaining notes are on the crystal's structure and ground state.", "Its volume ends 7% smaller than in the measured structure from which it began. The calculation leaves out thermal and zero-point expansion."]}, "run_times": {"this_property": ["r²SCAN+rVV10 single point with electric field gradients (76 atoms, 72 k-points): 28 s on 16 vCPUs (AMD EPYC).", "r²SCAN+rVV10 single point (76 atoms, 72 k-points): 39 s on 16 vCPUs (AMD EPYC).", "Together these used 18 vCPU-minutes."]}}